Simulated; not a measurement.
{"material": "amorphous Nb₄₅Ta₃₃Hf₂₂ oxide", "nominal_atomic_percent": {"Hf": 6.49, "Nb": 13.27, "O": 70.5, "Ta": 9.73}, "how_its_cells_were_made": "The learned potential PET-MAD-S 1.6 cooled 6 melts of about 100 atoms (starting temperature 4200 to 4500 K) at 91 to 99 K/ps, with its pressure corrected to DFT's, to 45% of their starting temperature, and then to 300 K in a few ps. VASP, in r²SCAN+rVV10 without spin, then relaxed each glass's atoms and volume at 0 K. Springs kept the hot anions from pairing. So fast a quench leaves more disorder than a real glass has, and the composition may really crystallise or unmix.", "cell": "Number 2 of 6. One cell's values scatter about the glass's.", "atoms_in_the_cell": {"Hf": 7, "Nb": 13, "O": 69, "Ta": 9}, "structure": {"method": "A learned potential's quench, last relaxed in r²SCAN+rVV10 by our DFT code.", "cubic_cell_side_angstrom": 11.077, "positions_angstrom": {"Hf": [[7.01, 8.89, 7.3], [4.63, 9.4, 4.41], [5.19, 7.18, 1.84], [0.81, 6.02, 8.48], [0.04, 1.68, 4.7], [5.21, 7.0, 9.59], [6.03, 5.48, 6.57]], "Nb": [[3.0, 4.16, 9.99], [1.02, 9.42, 5.5], [2.18, 8.0, 10.77], [1.03, 10.4, 9.13], [4.32, 4.8, 3.8], [6.24, 10.9, 9.51], [7.74, 7.21, 4.17], [8.79, 6.46, 8.15], [7.79, 3.1, 8.26], [5.35, 1.64, 4.33], [7.6, 1.1, 1.37], [1.57, 6.66, 3.14], [3.34, 8.06, 7.16]], "O": [[1.87, 9.55, 7.36], [3.57, 6.7, 3.3], [6.72, 0.68, 3.46], [1.89, 6.89, 7.02], [6.82, 6.35, 8.48], [0.38, 0.52, 10.65], [6.5, 1.76, 9.05], [5.23, 5.07, 2.03], [7.91, 10.22, 6.08], [10.87, 1.44, 6.79], [2.34, 4.44, 8.18], [10.75, 3.3, 0.84], [0.89, 2.25, 2.99], [10.46, 9.68, 6.26], [8.88, 5.6, 4.35], [9.75, 3.34, 4.66], [5.97, 6.12, 4.51], [10.18, 6.45, 6.79], [0.68, 5.75, 4.74], [1.98, 5.96, 10.17], [4.16, 0.2, 4.27], [8.69, 2.25, 2.58], [9.44, 0.49, 4.78], [0.99, 3.26, 5.63], [3.83, 2.57, 9.46], [5.6, 1.49, 6.15], [0.95, 2.97, 9.51], [4.69, 8.94, 2.54], [6.05, 8.94, 9.21], [9.08, 8.59, 4.04], [0.81, 8.13, 9.4], [0.0, 4.31, 7.5], [3.13, 2.31, 6.9], [2.49, 3.58, 0.67], [1.63, 7.64, 1.47], [7.74, 10.68, 8.4], [5.83, 3.68, 7.63], [2.21, 9.86, 10.63], [10.29, 10.67, 8.61], [8.48, 10.59, 2.16], [6.69, 3.41, 4.27], [5.09, 8.93, 6.51], [8.69, 8.26, 8.29], [4.25, 2.89, 3.45], [4.36, 4.63, 5.61], [4.59, 6.53, 7.53], [3.48, 8.17, 9.04], [7.13, 7.32, 2.48], [6.39, 6.51, 0.16], [6.65, 9.09, 4.32], [2.41, 4.66, 3.26], [1.2, 11.05, 4.74], [0.36, 5.49, 2.18], [8.25, 1.78, 6.99], [0.81, 8.17, 4.02], [8.14, 4.66, 7.08], [2.95, 8.66, 5.27], [7.98, 4.76, 1.77], [4.68, 0.16, 8.5], [4.05, 7.5, 0.21], [4.67, 4.99, 10.21], [7.42, 7.19, 6.2], [7.45, 4.14, 9.99], [10.02, 5.97, 9.41], [8.82, 1.33, 0.05], [1.66, 0.85, 8.36], [6.35, 11.07, 0.29], [6.43, 2.67, 1.08], [9.46, 2.7, 9.04]], "Ta": [[10.57, 2.13, 10.49], [1.18, 3.76, 1.98], [9.33, 0.15, 7.05], [8.26, 3.84, 3.43], [4.75, 2.01, 7.85], [8.2, 10.28, 3.99], [10.56, 4.83, 5.69], [1.34, 2.68, 7.53], [6.58, 4.53, 0.51]]}}, "density": {"method": "The volume that VASP's r²SCAN+rVV10 gave after the learned potential's quench.", "known_error": "It was 4% from the measured density (root mean square) in 45 oxide glasses and dense films.", "g_per_cm3": 6.34}, "thermal_conductivity": {"method": "Calculated by the harmonic theory of Allen and Feldman, in r²SCAN+rVV10 without spin, by our plane-wave PAW DFT code. That relaxed the cell's atoms again at its volume, to 0.003 eV/Å, and found its force constants by perturbation theory, at 500 eV and Γ. They were interpolated to 4×4×4 wavevectors, with the long-ranged forces of the Born charges. A mode's diffusivity sums its couplings to the others by the heat flux, and we gave that sum's delta function a Gaussian's standard deviation of 1.2 meV, which is four spacings of the lower half of the modes. The modes have Bose–Einstein statistics, and the structure is frozen at every temperature. Anharmonicity, the long free paths of sound waves, any electrons' heat and a film's interfaces are left out.", "known_error": "It usually reads low, and it failed its check on films. For about 55 bulk oxide glasses at room temperature, it gave a median 0.8 of the measured value, and 0.65 to 1.1 for eight in ten. About a quarter of those were measured as diffusivities, which we multiplied by our own heat capacities. For 19 oxide and nitride films the median was 0.8 too, but that range was 0.5 to 1.6, and it predicted the changes between one laboratory's films no better than assuming none. In–Zn and In–Ga–Zn oxides read 0.45 to 0.75, and no oxide of Hf or Zr could be checked. Other temperatures are nearly unchecked, and the cold values can be much lower still, as Si₃N₄'s was at 100 K.", "at_300_k_w_per_m_k": 0.703, "along_x_y_and_z_at_300_k_w_per_m_k": [0.661, 0.721, 0.728], "by_temperature_w_per_m_k": {"100 K": 0.34, "150 K": 0.472, "200 K": 0.572, "250 K": 0.647, "300 K": 0.703, "400 K": 0.777, "500 K": 0.82, "600 K": 0.847}}, "dielectric_response": {"method": "Perturbation theory in r²SCAN+rVV10 by our DFT code, on a shifted 2×2×2 mesh, with the ions' part from the harmonic modes at Γ. One soft mode can dominate that part in a cell.", "known_error": "These weren't themselves checked against measurements. In 356 oxide cells both constants were a median 2% above those of a method in VASP, whose static constant erred by about 25% against measured oxides. That one was 1.6 to 1.8 times too high for five of nine films with much La or Zr, and only 0.4 to 0.6 of the four highest measured constants, those of Nb₂O₅, SrTa₂O₆, LaLuO₃ and a bismuth borate.", "electronic_dielectric_constant": 4.44, "static_dielectric_constant": 22.5, "mean_born_charges_e": {"Hf": 5.16, "Nb": 6.18, "O": -2.51, "Ta": 6.3}}, "run_times": ["r²SCAN+rVV10 relaxation, perturbation theory with a field and Allen–Feldman sums in our DFT code (98 atoms): 775 s on 16 vCPUs (AMD EPYC)."]}